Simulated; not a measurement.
{"series": "Ions by the loss of H from InHₙ(NH3), in the gas", "what_changes": "the number of H ligands, n", "about": "These values are gathered from the members' own records, and the series may have further members that aren't given here. A pair of members is compared in the methods that have both. The methods disagree on it if two put it in opposite orders, each by more than any stated margin, and it's otherwise too close to tell if one is within that margin. Signs are counted likewise. A percentage is null where the mean size is within the margin. Agreement between methods doesn't show that they're right.", "quantities": [{"quantity": "the threshold at 0 K of dissociative attachment, with the electron on what is lost, in eV"}, {"quantity": "the threshold at 0 K of dissociative ionisation, in eV", "methods_and_checks": ["A threshold is the least energy that an electron has to bring for the parts at rest, with no barrier or resonance calculated, and a negative one means that the step gives out energy. Single points in PySCF, in a triple-zeta basis with diffuse functions (quadruple zeta for CCSD(T)), on ωB97X-D3(BJ) structures, with a shared spin–orbit shift and, unless the value is vertical, zero-point energy. A member may never have been made. Each ion has the lowest form that any start reached. Other isomers weren't searched for, and may lie lower. The check that follows covers only the members that are marked as within it. On 16 measured thresholds of dissociative ionisation (of halomethanes, three hydrides and three carbonyls), ωB97M-V is off by a mean of 0.25 eV (2.1%), which passes the limit of 3% that was set beforehand, as do its trends."], "members": [{"member": "e⁻ + InH(NH3) → In(NH3)⁺ + H + 2 e⁻", "ωB97M-V": 7.52, "PBE0-D3(BJ)": 7.41, "r²SCAN-D4": 7.54, "B2GP-PLYP-D3(BJ)": 7.34, "CCSD(T)": 7.48}, {"member": "e⁻ + InH2(NH3) → InH(NH3)⁺ + H + 2 e⁻", "ωB97M-V": 8.59, "PBE0-D3(BJ)": 8.46, "r²SCAN-D4": 8.55, "B2GP-PLYP-D3(BJ)": 8.42, "CCSD(T)": 8.58}, {"member": "e⁻ + InH3(NH3) → InH2(NH3)⁺ + H + 2 e⁻", "ωB97M-V": 8.78, "PBE0-D3(BJ)": 8.66, "r²SCAN-D4": 8.76, "B2GP-PLYP-D3(BJ)": 8.65, "CCSD(T)": 8.79}], "agreement": {"margin": 0.05, "all methods": {"on_each_member's_sign": {"agree": 3, "disagree": 0}, "on_each_pair's_order": {"agree": 3, "disagree": 0}}, "PBE0-D3(BJ) against ωB97M-V": {"on_each_member's_sign": {"agree": 3, "disagree": 0}, "on_each_pair's_order": {"agree": 3, "disagree": 0}, "mean_difference": -0.12, "mean_absolute_difference_as_percent_of_the_mean_size": 1.4, "mean_absolute_difference_in_changes_between_members_as_percent_of_their_mean_size": 1.6}, "r²SCAN-D4 against ωB97M-V": {"on_each_member's_sign": {"agree": 3, "disagree": 0}, "on_each_pair's_order": {"agree": 3, "disagree": 0}, "mean_difference": -0.0133, "mean_absolute_difference_as_percent_of_the_mean_size": 0.3, "mean_absolute_difference_in_changes_between_members_as_percent_of_their_mean_size": 4.8}, "B2GP-PLYP-D3(BJ) against ωB97M-V": {"on_each_member's_sign": {"agree": 3, "disagree": 0}, "on_each_pair's_order": {"agree": 3, "disagree": 0}, "mean_difference": -0.16, "mean_absolute_difference_as_percent_of_the_mean_size": 1.9, "mean_absolute_difference_in_changes_between_members_as_percent_of_their_mean_size": 4.0}, "CCSD(T) against ωB97M-V": {"on_each_member's_sign": {"agree": 3, "disagree": 0}, "on_each_pair's_order": {"agree": 3, "disagree": 0}, "mean_difference": -0.0133, "mean_absolute_difference_as_percent_of_the_mean_size": 0.2, "mean_absolute_difference_in_changes_between_members_as_percent_of_their_mean_size": 4.0}}}, {"quantity": "the threshold at 0 K of dissociative attachment, with the electron on what remains, in eV"}]}